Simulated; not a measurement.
{"formula": "La6CoSn2", "space_group": "Fm-3m", "property": "electric field gradients and quadrupole couplings", "method": {"name": "r²SCAN", "program": "dft", "known_error": "In our tests on 74 crystals, 83 quadrupole couplings of various elements lay typically 10% from the measured ones, and within 25% four times in five, though small ones can be far off."}, "notes": ["The gradients are for atoms at rest. Vzz is the tensor's principal value of largest size. A coupling is the size of eQVzz/h, for the isotope's tabulated quadrupole moment Q (Stone, IAEA, INDC(NDS)-0833, 2021).", "Spin–orbit coupling is left out, which can move the gradients at and beside Sn. In our tests it moved some heavy elements' by next to nothing, and Bi's in Bi₂Se₃ by over half.", "The remaining notes are on the crystal's structure and ground state.", "r²SCAN puts the magnetic metals Cr, Fe and Co too low in energy beside many of their compounds, so one that has been made can seem unstable, most of all where that element is among its competing phases."], "values": {"sites": {"La": {"Vzz_1e21_V_per_m2": 13.4, "asymmetry": 0.0, "Vzz_axis": "along ⟨100⟩ (towards a neighbouring Co)", "isotope": "139La", "quadrupole_coupling_size_MHz": 66.6, "highest_NQR_line_MHz": 14.3}, "Co": {"Vzz_1e21_V_per_m2": 0.0}, "Sn": {"Vzz_1e21_V_per_m2": 0.0}}}, "structure": {"cell": {"a": 10.367}, "sites": [["La", "24e", 0.2526, 0, 0], ["Co", "4a", 0, 0, 0], ["Sn", "8c", 0.25, 0.25, 0.25]], "relaxed_in": "r²SCAN", "starting_structure": "a calculated one from the Alexandria database"}, "ground_state": {"method": "r²SCAN", "program": "dft", "energy_above_hull_meV_per_atom": 10, "magnetic_order": "none"}, "notes_on_the_results": {"notes": ["Among the atoms of La, Vzz lies along 3 different directions."]}, "run_times": {"this_property": ["r²SCAN single point with electric field gradients, 2 runs (9 atoms): 20 s (9×9×9 k-mesh) and 29 s (11×11×11 k-mesh) on 4 vCPUs (AMD EPYC)."]}}